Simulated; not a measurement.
{"formula": "Ni5S4", "space_group": "I-42m", "property": "relaxed structure and formation energy", "method": {"name": "r²SCAN", "program": "dft", "known_error": "On magnetic metals in our tests, it missed measured formation enthalpies by 0.08 eV per atom and volumes by 2% on average. Its competing phases and elements may have used any of our builds. Put on one zero, their energies agreed within 0.13 meV per atom in nine of ten, but about one magnetic run in fifty ended in another state."}, "notes": ["A learned potential took the relaxation's first steps, and DFT finished it. No distortion of lower symmetry was looked for, except any that an order of spins or orbitals brings, so the crystal may be unstable against one.", "The hull is built from a list of measured and predicted phases of these elements, in the same method. Most of those were relaxed by a learned potential and then loosely by DFT, which in a few left the potential's cell as it was.", "In our tests the cohesive energies of 22 transition metals missed by 0.4 eV per atom on average, and a compound carries its elements' errors in proportion.", "The states at the Fermi level are averaged over about 0.1 eV.", "A label such as Ni1 counts that element's sites, in the structure's order.", "The formation energy is relative to ferromagnetic fcc Ni and orthorhombic S₈.", "Our list of phases has no other structure of this formula, so none was compared."], "caution": "Some of these results are doubtful; see the notes after them.", "values": {"formation_energy_eV_per_atom": -0.394, "energy_above_hull_meV_per_atom": 62, "cohesive_energy_eV_per_atom": 4.29, "band_gap_eV": 0.0, "states_at_fermi_level_per_eV_per_atom": 0.82, "unenhanced_sommerfeld_coefficient_mJ_per_K2_per_mol_of_atoms": 1.94, "density_g_per_cm3": 5.39, "volume_Å3_per_atom": 14.43, "magnetic_order": "ferromagnetic", "kind_of_order_is_decided_in_this_method": false, "net_moment_μB_per_formula_unit": 1.17, "dimensions_of_bonding": 3, "is_polar": false, "nearest_neighbours_Å": {"Ni–S": 2.18}, "neighbours": {"Ni1": "4 S at 2.30 Å and 6 Ni (2 at 2.44 and 4 at 2.50 Å) [NiS₄ tetrahedron]", "Ni2": "4 S at 2.21 Å and 2 Ni at 2.50 Å [NiS₄ tetrahedron, angles 106 to 116°]", "Ni3": "4 S (2 at 2.18 and 2 at 2.19 Å) and 1 Ni at 2.44 Å [NiS₄ tetrahedron, angles 98 to 119°]", "S": "5 Ni at 2.18 to 2.30 Å"}, "lowest_mixture_of_other_formulas": [{"formula": "Ni3S2", "space_group": "R32", "share_of_atoms": 0.556, "formation_energy_eV_per_atom": -0.432, "structure_is_from": "the Materials Project"}, {"formula": "NiS", "space_group": "P6_3/mmc", "share_of_atoms": 0.444, "formation_energy_eV_per_atom": -0.486}], "energy_above_that_mixture_meV_per_atom": 62}, "structure": {"cell": {"a": 4.998, "c": 10.398}, "sites": [["Ni", "2a", 0, 0, 0], ["Ni", "4c", 0, 0.5, 0], ["Ni", "4e", 0, 0, 0.2347], ["S", "8i", 0.2349, 0.2349, 0.3724]], "relaxed_in": "r²SCAN", "before_relaxation": {"source": "a calculated one from the Alexandria database", "space_group": "I-42m", "cell": {"a": 5.056, "c": 10.434}, "sites": [["Ni", "2a", 0, 0, 0], ["Ni", "4c", 0, 0.5, 0], ["Ni", "4e", 0, 0, 0.2366], ["S", "8i", 0.237, 0.237, 0.3728]]}}, "notes_on_the_results": {"notes": ["Through its 4 S, Ni1 shares edges with 6 Ni, and corners with 4 Ni (Ni–S–Ni 175°). Through its 4 S, Ni2 shares edges with 2 Ni, and corners with 12 Ni (Ni–S–Ni 105 to 115°). Through its 4 S, Ni3 shares an edge with 1 Ni, and corners with 14 Ni (Ni–S–Ni 105 to 175°).", "The relaxed crystal is itself among the listed phases, one from Alexandria.", "The magnetic order is undecided, since the lowest states are too close to rank with confidence. DFT often gives a metal weak moments that the real one lacks, so this one's may not be real."]}, "run_times": {"relaxation_and_ground_state": ["The learned potential PET-OMat, first guess at the structure, which DFT may not use (9 atoms): 12 s on 4 vCPUs (AMD EPYC).", "r²SCAN single point, 13 runs (9 atoms): from 10 s (400 k-points, light settings) to 64 s (784 k-points, spin-polarised) on 4 vCPUs (AMD EPYC), summing to 5.1 min.", "r²SCAN single point, 6 runs (spin-polarised): from 14 s to 26 s (both of those: 18 atoms, 196 k-points, light settings) on 16 vCPUs (AMD EPYC), summing to 2.0 min.", "r²SCAN relaxation, 3 runs (spin-polarised): from 17 s (9 atoms, 288 k-points, 5 steps) to 33 s (18 atoms, 392 k-points, 4 steps) on 16 vCPUs (AMD EPYC), summing to 82 s.", "r²SCAN single point, 2 runs (18 atoms, 216 k-points, spin-polarised, light settings): 6.0 to 6.6 min each on 16 vCPUs (AMD EPYC).", "r²SCAN single point with band energies (9 atoms, 784 k-points, bands at 153 k-points, spin-polarised): 27 s on 16 vCPUs (AMD EPYC).", "Together these used 4.8 vCPU-hours."]}}